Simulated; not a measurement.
{"formula": "Sr2Fe2O5", "space_group": "Pbam", "property": "effective masses", "method": {"name": "r²SCAN+U without spin–orbit coupling or phonons, as the bare bands' conductivity masses, averaged over each edge's carriers at 300 K", "program": "The DFT code and BoltzTraP2 26.3.1"}, "notes": ["A carrier's mass is the harmonic mean over directions.", "The distance to the next band is the least at one k-point, among the states within 0.1 eV of the edge.", "The moments are held in their order, which a real crystal may have lost at 300 K. Another order, even of nearly the same energy, can halve or double a heavy mass.", "These masses can depend strongly on the U, and with the same U two codes differed by a quarter in one of our tests. Real carriers in such a crystal may hop as small polarons, which are left out.", "The remaining notes are on the crystal's structure and ground state.", "In our tests on oxides, the gap in r²SCAN with a U missed measured ones by 0.5 eV on average, and was about as often too wide as too narrow.", "r²SCAN+U can choose the wrong magnetic order, or give one to a crystal that really has none."], "caution": "Some of these results are doubtful; see the notes after them.", "values": {"electron_mass_mₑ": 5.8, "electron_masses_by_direction_mₑ": {"along b": 5.2, "along c": 5.4, "along a": 7.4}, "electron_density_of_states_mass_mₑ": 8.1, "effective_density_of_conduction_states_at_300_K_per_cm3": 5.8e+20, "distance_to_the_next_conduction_band_of_its_spin_eV": 0.0, "hole_mass_mₑ": 3.7, "hole_masses_by_direction_mₑ": {"along b": 2.6, "along c": 4.4, "along a": 4.9}, "hole_density_of_states_mass_mₑ": 4.7, "effective_density_of_valence_states_at_300_K_per_cm3": 2.6e+20, "distance_to_the_next_valence_band_of_its_spin_eV": 0.0}, "structure": {"cell": {"a": 5.613, "b": 11.023, "c": 3.774}, "sites": [["Sr", "4g", 0.2212, 0.1281, 0], ["Fe", "4h", 0.25, 0.8697, 0.5], ["O", "2b", 0, 0, 0.5], ["O", "4g", 0.1891, 0.4018, 0], ["O", "4h", 0.0397, 0.7363, 0.5]], "relaxed_in": "r²SCAN+U (U = 2.5 eV on Fe)", "starting_structure": "a guess, made by putting other elements into another crystal's structure, and relaxing or resizing it with learned potentials"}, "ground_state": {"method": "r²SCAN+U", "program": "dft", "energy_above_hull_meV_per_atom": 9, "magnetic_order": "antiferromagnetic"}, "notes_on_the_results": {"notes": ["The magnetic cell is twice as large as the crystal's primitive cell. That folds the bands, so the next band can be the same one, brought from another wavevector.", "The remaining notes are on the crystal's structure and ground state.", "The crystal lies 9 meV per atom above another structure of this formula, one from the Materials Project in space group Pbcm."], "on_the_method": {"known_error": "We have no test on magnets or on bands as narrow as its electrons' and holes', whose masses depend strongly on the functional and the U, and whose real carriers often hop as small polarons."}}, "run_times": {"this_property": ["r²SCAN+U single point with band energies, 9 runs (36 atoms, 90 k-points, spin-polarised): from 23 s (bands at 2 k-points) to 1.8 min (bands at 160 k-points) on 16 vCPUs, summing to 11 min.", "BoltzTraP2, band interpolation and Boltzmann transport (36 atoms, 42 bands, 477 irreducible k-points): 24 s on 4 vCPUs (AMD EPYC).", "Together these used 3.1 vCPU-hours."]}}